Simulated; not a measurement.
{"formula": "Tl3InSn3S8", "space_group": "R-3m", "property": "orbital make-up of the electronic states", "method": {"name": "r²SCAN+rVV10, with Löwdin's projections of the states", "program": "our DFT code", "known_error": "In our tests on 61 crystals, our DFT code and VASP agreed within 0.05 eV on a centre and 1 point on a share nine times in ten, but another choice of orbitals often changes a share by 10 to 60% of itself, and typically moves a centre by 0.1 eV, or by 0.3 for an early metal's d and 0.7 for a metal's p."}, "notes": ["Our DFT code projects the states on free atoms' orbitals, made orthogonal by Löwdin's method, and our own script averages over energy, so counts and shares are approximate.", "A shell's centre is the mean energy of the middle 80% of its filled states, over all its element's atoms, and its marks are the means around their 10% and 90% points. Its count includes its share of the bonds, so a formally empty shell has one too.", "Energies are from the Fermi level, and states are counted down to −17 eV. A shell may have gaps between its marks, so its centre is a mean and needn't be a level. Weight in a distant band can pull a mark far out, and the centre too.", "Densities of states are of both spins, and are converged to about 5%, except beside narrow peaks and in dips. Those at the Fermi level are averaged over about 0.1 eV, so beside a steep edge they take in its tail.", "The rest of the states lies in shells that aren't named, such as most elements' outer s, or in no orbital, as between the atoms.", "These states are calculated without spin–orbit coupling, which would split In 5p, Sn 5p and Tl 6p."], "structure": {"cell": {"a": 7.601, "c": 22.556}, "sites": [["Tl", "9d", 0.5, 0, 0.5], ["In", "3a", 0, 0, 0], ["Sn", "9e", 0.5, 0, 0], ["S", "6c", 0, 0, 0.2663], ["S", "18h", 0.1661, 0.8339, 0.0656]], "relaxed_in": "r²SCAN+rVV10", "starting_structure": "a calculated one from the Alexandria database"}, "values": {"filled_shells": {"Tl 6s": {"electrons_per_atom": 1.8, "centre_eV": -5.42, "lower_mark_eV": -7.5, "upper_mark_eV": -2.1}, "Tl 6p": {"electrons_per_atom": 1.0, "centre_eV": null, "lower_mark_eV": null, "upper_mark_eV": -0.9}, "In 5s": {"electrons_per_atom": 0.9, "centre_eV": -7.27, "lower_mark_eV": -14.3, "upper_mark_eV": -5.6}, "In 5p": {"electrons_per_atom": 1.6, "centre_eV": null, "lower_mark_eV": null, "upper_mark_eV": -3.1}, "Sn 5s": {"electrons_per_atom": 1.4, "centre_eV": -7.65, "lower_mark_eV": -13.3, "upper_mark_eV": -1.0}, "Sn 5p": {"electrons_per_atom": 1.9, "centre_eV": null, "lower_mark_eV": null, "upper_mark_eV": -3.2}, "S 3p": {"electrons_per_atom": 4.6, "centre_eV": -3.73, "lower_mark_eV": -6.9, "upper_mark_eV": -2.0}}, "states_at_the_fermi_level_per_eV_per_atom": 0.52, "mean_states_per_eV_per_atom_in_ranges_from_the_fermi_level": {"−1.5 to 0 eV": 0.1, "−0.3 to 0 eV": 0.33, "0 to 0.3 eV": 0.47, "0 to 1.5 eV": 0.27}, "shares_at_the_fermi_level_percent": {"S 3p": 43, "Sn 5s": 28, "Tl 6p": 19, "Sn 5p": 2, "Tl 6s": 2, "the rest": 6}, "states_at_the_fermi_level_per_eV_per_atom_of_its_element": {"Tl 6s": 0.04, "Tl 6p": 0.5, "In 5s": 0.024, "In 5p": 0.003, "Sn 5s": 0.72, "Sn 5p": 0.043, "S 3p": 0.42}}, "ground_state": {"method": "r²SCAN+rVV10", "program": "our DFT code", "energy_above_hull_meV_per_atom": 49, "magnetic_order": "none"}, "notes_on_the_results": {"notes": ["Part of Tl 6p lies far down, among the s bands, which pull its lower mark down to −14.0 eV, and can pull its centre too, which comes out at −5.54 eV, so neither is given as a value.", "Part of In 5p lies far down, among the s bands, which pull its lower mark down to −14.2 eV, and can pull its centre too, which comes out at −7.57 eV, so neither is given as a value.", "Part of Sn 5p lies far down, among the s bands, which pull its lower mark down to −14.2 eV, and can pull its centre too, which comes out at −6.64 eV, so neither is given as a value.", "Within 1.5 eV of the Fermi level the density of states, per eV and atom and averaged over about 0.1 eV, is highest (0.53) at +0.05 eV. It stays above half of that from −0.18 to +0.58 eV. Within 1.5 eV of the Fermi level it is lowest (0.007) at −1.15 eV."]}, "run_times": {"this_property": ["Our DFT code, r²SCAN+rVV10 single point with density of states (15 atoms, 6×6×6 k-mesh, 11×11×11 k-mesh for the density of states): 53 s on 16 vCPUs (Intel Xeon)."]}}